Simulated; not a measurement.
{"material": "amorphous SiO₂/largely crystalline HfO₂ with an oxide layer of U, at 3.6×10¹⁴ cations/cm²", "family": "thinner and thicker dipole layers between amorphous silica and largely crystalline hafnia", "design": {"dopant": "U", "codopant": null, "share": 50, "cations": 4}, "added_cations_1e14_per_cm2": {"U": 3.63}, "method": "Learned potentials made this structure. NEP89 quenched the two films, and PET-MAD relaxed them, and then, with every mass set to 25 u, melted the middle of the stack at 5000 K, held it at 3200 K for 4.5 ps, cooled it to 1400 K in 9 ps and then to 100 K, and relaxed it. r²SCAN at 500 eV (PAW, Γ point, dipole correction) then relaxed it for up to 12 steps, towards 0.12 eV/Å. Atoms tagged 0 stayed where the potentials put them, and those tagged 2 moved as one body. The undoped stacks' and crystalline oxides' values were calculated beforehand in the DFT code, with the same PAW files. A threshold shift is the vacuum step of a blank, which is the same stack with a layer of HfO₂, less this stack's. The blank's layer has as many cations as this one. What HSE06 adds to the blank is taken from a blank with eight. No cell was tested for whether bonds still join the silica to the hafnia.", "check_against_measurements": "At this dose the method failed its check. With La, Al and Y, mean shifts from the blank were 0.165 V off, where predicting no shift gives 0.166, though the three came out in the measured order. From the stack with no layer, which wasn't the check's zero, they were 0.05 V off. The measured values were interpolated or scaled from other doses, and the other elements and quantities are unchecked at this one. No measured shift was compared for U.", "limits": "There is no silicon channel, gate metal or fixed charge, and the layer was put at the interface by hand. The potentials have no explicit long-range electrostatics. PET-MAD's energies favour large dipoles more than r²SCAN's do, so it probably exaggerates differences between layers. The slab's free faces can set its gap. The melt's height is fixed by an assumed volume for each oxide, which the added thickness mostly repeats.", "note": "This is one small glass. Its step scatters from glass to glass by 0.6 to 1.2 V, depending on the layer, so only the mean of many is a prediction. A state's shares are as the DFT code divides it among the atoms, and another division would give other shares.", "zero_of_the_shifts": "The blank only adds HfO₂ to HfO₂, which should shift nothing, yet its vacuum step lies 0.21 ± 0.05 V from that of the stack with no layer, for an unknown cause. So the zero of these shifts is unsure by about that much, and those from the blank were mostly more negative than the measured ones.", "threshold_shift_of_all_cells_V": {"mean": -0.295, "standard_error": 0.068, "cells": 122, "mean_from_the_stack_with_no_layer": -0.094}, "left_out_of_the_mean_because": "the gap was under 0.2 eV", "r2SCAN": {"vacuum_step_hafnia_less_silica_eV": 0.239, "slab_gap_eV": 0.041, "highest_filled_state_shares": {"O": 0.94, "Si": 0.0, "Hf": 0.06, "U": 0.01}, "lowest_empty_state_shares": {"O": 0.11, "Si": 0.0, "Hf": 0.0, "U": 0.89}, "threshold_shift_V": -1.685, "largest_force_left_eV_per_angstrom": 0.107, "dopants": {"U": {"effective_coordination_number": 5.13, "oxygen_bond_angstrom": 2.052, "share_of_its_oxygens_on_Si": 0.45, "share_of_its_oxygens_on_Hf": 0.4}}, "Si_O_Si_bridges": 43, "oxygens_on_one_Si": 10, "O_O_bonds": 0}, "structure_from_the_learned_potentials": {"cell_angstrom": [10.5, 10.5, 29.0], "elements": "O Si O O O O Si O O O Si O O Si O O Si Si Si O O Si O O O Si Si O Si O O O Si O O Si Si O O Si O Si O Si O O O O Si Si O O Si O O Si O O Si O O O O O O O Si O O O Si O O O Hf O O O O O Hf O O Hf O O Hf O O O Hf O O O Hf O O O Hf O Hf O O O O O O O O O O O Hf O O Hf Hf Hf O O Hf O O Hf Hf Hf Hf Hf Hf Hf O O O Hf Hf Hf O O O O O O Hf O U O O O U U O U O O O O O O O O", "tags": "0100100010110011011101001011001101001001100010000001001000010111011011111122122211121122122121122121112221121222221121222221212221111111211112121111111111111111", "positions_angstrom": [[7.891, 5.193, 6.556], [9.271, 1.981, 10.805], [6.822, 0.282, 8.286], [1.609, 0.13, 8.236], [2.091, 1.595, 10.387], [0.536, 1.276, 6.115], [8.693, 3.921, 7.22], [8.406, 7.182, 8.257], [7.333, 3.829, 16.103], [0.491, 7.145, 8.15], [8.83, 4.715, 10.308], [7.847, 1.803, 10.076], [2.058, 3.404, 5.606], [9.74, 7.282, 9.196], [9.644, 6.116, 10.332], [6.192, 8.875, 12.927], [4.563, 2.6, 8.495], [10.26, 8.43, 14.201], [3.431, 5.248, 11.967], [7.263, 4.701, 10.679], [5.439, 8.671, 7.989], [10.221, 8.933, 11.547], [3.94, 5.146, 5.467], [1.858, 6.798, 5.877], [3.014, 5.621, 10.407], [4.308, 0.776, 6.166], [6.193, 5.846, 11.043], [9.282, 2.064, 14.571], [6.03, 9.64, 9.14], [7.02, 7.79, 6.083], [10.235, 6.444, 19.808], [3.578, 3.896, 16.399], [7.302, 1.797, 8.552], [9.982, 8.635, 9.978], [4.41, 7.724, 5.722], [0.564, 7.515, 6.553], [7.226, 8.541, 11.764], [9.622, 7.086, 5.925], [4.414, 2.258, 5.417], [3.24, 2.399, 11.264], [8.681, 9.225, 12.052], [1.221, 1.483, 9.039], [6.127, 2.892, 8.592], [3.434, 6.524, 6.203], [5.072, 5.234, 12.025], [3.928, 3.719, 7.54], [5.436, 10.142, 5.809], [4.317, 1.161, 7.758], [8.194, 6.815, 6.677], [3.628, 3.622, 5.951], [8.135, 2.38, 7.268], [0.905, 7.841, 15.124], [0.884, 2.815, 6.535], [3.536, 6.479, 7.813], [10.226, 1.43, 9.601], [1.424, 10.497, 6.615], [8.848, 4.271, 8.781], [2.868, 0.084, 5.878], [5.616, 8.594, 6.372], [9.576, 3.545, 11.145], [0.703, 9.109, 6.296], [5.372, 6.487, 9.77], [2.909, 3.69, 12.147], [6.97, 8.971, 10.222], [10.112, 3.799, 6.447], [4.175, 2.82, 10.033], [3.778, 6.671, 9.418], [1.507, 2.741, 8.052], [1.047, 9.895, 11.432], [10.26, 10.092, 14.106], [9.104, 0.694, 13.713], [3.195, 8.121, 9.98], [10.382, 3.675, 19.26], [6.689, 6.141, 19.981], [10.188, 0.635, 22.053], [8.44, 10.019, 21.766], [1.887, 1.828, 15.019], [6.688, 9.697, 23.578], [8.439, 7.295, 21.574], [8.435, 2.046, 21.567], [0.202, 2.085, 16.049], [9.027, 1.24, 17.072], [6.553, 6.701, 15.692], [4.937, 8.55, 23.155], [3.286, 6.059, 19.965], [3.665, 1.111, 12.148], [1.436, 8.551, 23.159], [1.436, 4.773, 21.769], [5.523, 3.867, 18.445], [4.937, 10.02, 21.764], [8.436, 3.297, 23.153], [10.22, 0.863, 19.958], [8.438, 4.77, 21.767], [7.66, 0.244, 14.308], [5.133, 7.423, 19.503], [3.188, 2.004, 23.522], [3.192, 7.256, 23.531], [6.624, 8.651, 19.213], [6.687, 5.884, 22.058], [2.932, 0.604, 19.823], [3.703, 2.101, 15.739], [1.291, 1.39, 17.676], [4.935, 4.772, 21.767], [6.684, 7.256, 23.526], [6.686, 2.005, 23.521], [7.383, 9.505, 16.79], [4.967, 6.277, 17.871], [4.933, 7.297, 21.571], [3.213, 6.621, 15.981], [4.935, 2.046, 21.567], [10.184, 2.003, 23.526], [1.436, 10.021, 21.766], [3.187, 0.635, 22.052], [1.434, 7.299, 21.576], [4.936, 8.91, 15.31], [8.017, 0.13, 18.491], [8.438, 8.549, 23.157], [3.544, 4.765, 18.171], [3.186, 9.697, 23.579], [1.434, 2.048, 21.569], [4.936, 3.297, 23.153], [10.189, 9.696, 23.582], [10.184, 7.254, 23.535], [1.655, 7.276, 19.463], [10.186, 5.887, 22.061], [1.109, 2.19, 19.546], [1.435, 3.299, 23.155], [6.689, 0.634, 22.051], [3.186, 5.887, 22.06], [8.315, 7.426, 19.489], [6.515, 1.487, 17.595], [9.125, 9.07, 18.929], [4.047, 1.131, 17.503], [6.667, 5.32, 17.14], [5.148, 2.023, 19.071], [7.277, 1.896, 15.811], [6.686, 4.445, 23.58], [5.463, 1.892, 14.943], [3.081, 3.154, 19.239], [2.917, 6.237, 13.099], [3.05, 9.026, 13.152], [10.186, 4.444, 23.583], [10.262, 5.083, 17.988], [3.185, 4.445, 23.582], [3.11, 9.834, 11.161], [8.769, 8.008, 14.652], [6.644, 0.862, 19.928], [2.614, 9.59, 16.216], [6.841, 8.668, 15.082], [2.577, 10.142, 18.043], [9.34, 1.148, 12.159], [3.015, 7.804, 14.679], [1.631, 5.824, 18.033], [7.202, 6.923, 11.702], [1.081, 8.839, 18.386], [3.436, 8.49, 19.14], [0.073, 3.962, 16.426], [8.419, 6.032, 17.884], [4.802, 10.245, 10.048], [0.149, 7.87, 12.688]]}, "structure_after_r2SCAN": {"cell_angstrom": [10.5, 10.5, 29.0], "elements": "O Si O O O O Si O O O Si O O Si O O Si Si Si O O Si O O O Si Si O Si O O O Si O O Si Si O O Si O Si O Si O O O O Si Si O O Si O O Si O O Si O O O O O O O Si O O O Si O O O Hf O O O O O Hf O O Hf O O Hf O O O Hf O O O Hf O O O Hf O Hf O O O O O O O O O O O Hf O O Hf Hf Hf O O Hf O O Hf Hf Hf Hf Hf Hf Hf O O O Hf Hf Hf O O O O O O Hf O U O O O U U O U O O O O O O O O", "tags": "0100100010110011011101001011001101001001100010000001001000010111011011111122122211121122122121122121112221121222221121222221212221111111211112121111111111111111", "positions_angstrom": [[7.891, 5.193, 6.556], [9.278, 1.98, 10.819], [6.822, 0.282, 8.286], [1.609, 0.13, 8.236], [2.12, 1.584, 10.38], [0.536, 1.276, 6.115], [8.693, 3.921, 7.22], [8.406, 7.182, 8.257], [7.485, 3.829, 16.197], [0.491, 7.145, 8.15], [8.845, 4.714, 10.31], [7.859, 1.805, 10.074], [2.058, 3.404, 5.606], [9.74, 7.282, 9.196], [9.65, 6.123, 10.334], [6.27, 8.965, 12.925], [4.563, 2.6, 8.495], [10.353, 8.415, 14.135], [3.432, 5.272, 11.989], [7.286, 4.71, 10.702], [5.439, 8.671, 7.989], [10.259, 8.935, 11.505], [3.94, 5.146, 5.467], [1.858, 6.798, 5.877], [3.006, 5.664, 10.432], [4.308, 0.776, 6.166], [6.198, 5.839, 11.05], [9.455, 2.052, 14.614], [6.03, 9.64, 9.14], [7.02, 7.79, 6.083], [10.581, 6.485, 19.876], [3.782, 3.832, 16.495], [7.302, 1.797, 8.552], [9.99, 8.651, 9.941], [4.41, 7.724, 5.722], [0.564, 7.515, 6.553], [7.259, 8.558, 11.749], [9.622, 7.086, 5.925], [4.414, 2.258, 5.417], [3.24, 2.429, 11.261], [8.727, 9.204, 12.016], [1.221, 1.483, 9.039], [6.127, 2.892, 8.592], [3.434, 6.524, 6.203], [5.073, 5.223, 12.023], [3.928, 3.719, 7.54], [5.436, 10.142, 5.809], [4.317, 1.161, 7.758], [8.194, 6.815, 6.677], [3.628, 3.622, 5.951], [8.135, 2.38, 7.268], [0.975, 7.813, 15.097], [0.884, 2.815, 6.535], [3.536, 6.479, 7.813], [10.236, 1.431, 9.614], [1.424, 10.497, 6.615], [8.848, 4.271, 8.781], [2.868, 0.084, 5.878], [5.616, 8.594, 6.372], [9.599, 3.545, 11.136], [0.703, 9.109, 6.296], [5.387, 6.451, 9.757], [2.877, 3.719, 12.132], [6.971, 8.96, 10.208], [10.112, 3.799, 6.447], [4.168, 2.852, 10.027], [3.794, 6.671, 9.421], [1.507, 2.741, 8.052], [1.075, 9.905, 11.371], [10.377, 10.066, 14.052], [9.226, 0.704, 13.747], [3.287, 8.151, 9.999], [10.696, 3.698, 19.428], [7.046, 6.151, 19.983], [10.572, 0.65, 22.129], [8.825, 10.034, 21.842], [2.024, 1.777, 15.076], [7.073, 9.712, 23.654], [8.823, 7.31, 21.65], [8.82, 2.06, 21.643], [0.356, 2.005, 16.147], [9.154, 1.115, 17.055], [6.882, 6.742, 15.863], [5.322, 8.564, 23.231], [3.666, 6.069, 20.03], [3.701, 1.152, 12.151], [1.821, 8.566, 23.235], [1.821, 4.787, 21.845], [5.804, 3.866, 18.562], [5.321, 10.035, 21.84], [8.821, 3.311, 23.229], [10.717, 0.818, 20.068], [8.822, 4.785, 21.842], [7.812, 0.208, 14.364], [5.457, 7.408, 19.576], [3.573, 2.019, 23.598], [3.576, 7.27, 23.607], [6.926, 8.666, 19.238], [7.072, 5.899, 22.134], [3.408, 0.656, 19.9], [3.841, 2.051, 15.804], [1.554, 1.368, 17.749], [5.32, 4.787, 21.843], [7.068, 7.271, 23.602], [7.071, 2.019, 23.596], [7.245, 9.542, 16.732], [5.25, 6.284, 17.905], [5.318, 7.311, 21.647], [3.286, 6.54, 16.015], [5.32, 2.06, 21.642], [10.568, 2.018, 23.601], [1.821, 10.036, 21.842], [3.571, 0.65, 22.128], [1.818, 7.313, 21.652], [4.965, 8.545, 15.205], [8.031, -0.014, 18.451], [8.823, 8.563, 23.233], [3.856, 4.76, 18.231], [3.57, 9.712, 23.655], [1.818, 2.063, 21.645], [5.32, 3.311, 23.228], [10.573, 9.71, 23.658], [10.569, 7.268, 23.611], [2.007, 7.245, 19.568], [10.571, 5.901, 22.136], [1.463, 2.234, 19.644], [1.82, 3.314, 23.231], [7.074, 0.648, 22.127], [3.57, 5.902, 22.135], [8.686, 7.441, 19.548], [6.67, 1.503, 17.648], [9.36, 9.056, 18.767], [4.263, 1.038, 17.536], [6.979, 5.278, 17.365], [5.363, 1.996, 19.195], [7.416, 1.892, 15.864], [7.071, 4.46, 23.656], [5.601, 1.846, 15.004], [3.408, 3.163, 19.319], [2.965, 6.259, 13.147], [3.127, 9.074, 13.023], [10.571, 4.459, 23.658], [10.591, 5.05, 18.104], [3.57, 4.46, 23.658], [3.156, 9.854, 11.201], [8.89, 7.955, 14.595], [6.906, 0.832, 19.979], [2.798, 9.505, 16.252], [6.965, 8.576, 15.046], [2.824, 10.13, 18.156], [9.364, 1.156, 12.178], [3.053, 7.81, 14.77], [1.956, 5.789, 18.144], [7.171, 6.941, 11.726], [1.374, 8.851, 18.56], [3.755, 8.498, 19.171], [0.254, 3.875, 16.564], [8.773, 6.003, 17.974], [4.814, 10.297, 10.037], [0.226, 7.862, 12.624]]}, "run_times": ["melt and quench of 2 cells with the learned potential PET-MAD, 64 runs (160 atoms): 1,976 to 4,891 s each on 4 vCPUs (AMD EPYC, Intel Xeon).", "r²SCAN relaxation, 128 runs (160 atoms): 357 to 4,882 s each on 16 vCPUs (AMD EPYC, Intel Xeon).", "HSE06 single point, 4 runs (160 atoms): 571 to 777 s each on 16 vCPUs (AMD EPYC)."]}